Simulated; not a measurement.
{"formula": "Li2MnUSe4", "space_group": "P2/m", "property": "refractive index and optical absorption", "method": {"name": "r²SCAN by independent particles, moved to HSE06's gap, without excitons, local fields, phonons or spin–orbit coupling", "program": "dft", "known_error": "We have no test on magnets, and in our tests on 54 other crystals with direct gaps over 1.2 eV, it missed the refractive index measured below the gap by 3% on average."}, "notes": ["Spin–orbit coupling, which is left out, splits a partly filled f shell, and may change the gap and this spectrum markedly.", "HSE06 can hold up moments and open a false gap in a compound that is really a metal, as many with one d electron or a mixed valence are.", "The onsets share the error of HSE06's gap. We have no test on such magnets, and in our tests on four magnetic dioxides of actinides HSE06 missed the measured gap by 0.3 eV on average.", "Coordinates of k are in the reciprocal axes of the conventional cell.", "The remaining notes are on the crystal's structure and ground state.", "A partly filled 5f shell has several states in r²SCAN, and a calculation can end in one that is up to 0.1 eV per atom above the lowest, with another gap and another ranking of the magnetic orders.", "The ground state's moments on uranium are the spins alone, without the orbital moments that spin–orbit coupling brings. The real moments on uranium, and their order, may be quite different, or they may vanish.", "r²SCAN puts the filled 5f levels of uranium too high and the empty ones too low, so the real gap may be much wider than r²SCAN's.", "r²SCAN can choose the wrong magnetic order, or give one to a crystal that really has none."], "caution": "Some of these results are doubtful; see the notes after them.", "structure": {"cell": {"a": 6.764, "b": 4.028, "c": 6.842, "beta": 108.97}, "sites": [["Li", "1a", 0, 0, 0], ["Li", "1e", 0.5, 0.5, 0], ["Mn", "1f", 0, 0.5, 0.5], ["U", "1g", 0.5, 0, 0.5], ["Se", "2m", 0.2375, 0, 0.7392], ["Se", "2n", 0.2424, 0.5, 0.2442]], "relaxed_in": "r²SCAN", "starting_structure": "a calculated one from the Alexandria database"}, "values": {"refractive_index_at_long_wavelengths": 2.6, "electronic_permittivity": 6.78, "refractive_index_at_589_nm": 3.12, "refractive_index_at_589_nm_by_polarisation": {"at 35° from c": 2.7, "at 16° from a": 3.26, "along b": 3.35}, "birefringence_at_long_wavelengths": 0.229, "birefringence_at_589_nm": 0.659, "abbe_number": null, "onset_of_direct_absorption_at_1_per_μm_eV": 2.0, "onset_above_band_gap_eV": 0.27, "onset_of_direct_absorption_at_10_per_μm_eV": 2.27, "direct_absorption_at_589_nm_per_μm": 3.6, "efficiency_of_an_ideal_solar_cell_0.5_μm_thick_by_direct_absorption_percent": 19.7}, "ground_state": {"method": "r²SCAN", "program": "dft", "energy_above_hull_meV_per_atom": 17, "magnetic_order": "ferromagnetic"}, "notes_on_the_results": {"notes": ["Every transition is moved up by 1.15 eV, which makes the least direct gap 1.78 eV, as in HSE06. The band gap in HSE06 is 1.73 eV, and without phonons nothing is absorbed between the two.", "The transition across r²SCAN's least direct gap, at the zone-boundary point k = (0.5, 0, −0.5), is forbidden or nearly so: its Kane energy 2|p|²/m is under 0.01 eV. The first transition at that point whose mean Kane energy is 1 eV or more lies 2.61 eV higher.", "The polarisations' onsets lie close together: their spread, from where one reaches 1 per μm to where all do, is 0.04 eV.", "Up to 9 eV, the mean ε₂, smoothed by 0.1 eV, has peaks of 4.8 at 2.6 eV, 7.9 at 4.7 eV, 7.0 at 6.2 eV and 9.2 at 8.2 eV.", "Light of 589 nm lies above the direct gap, so the index there is the real part of a complex one, which we haven't tested and which can change fast with the wavelength. The mean index rises by 0.0545 from 656 to 486 nm, for an Abbe number of 38.8, which doesn't count, since the crystal absorbs at or near those wavelengths.", "Sunlight (AM1.5G) offers 21.5 mA/cm² above the band gap of 1.73 eV, of which a film 500 nm thick on a mirror, with no reflection at its front, absorbs 15.0. With only the radiative loss of a perfect absorber with that gap, a film's efficiency would be 19.7%. That is as uncertain as the absorption near the edge.", "The shift exceeds the gap that it corrects, so the strength of the absorption near the edge is uncertain. Where that absorption is strong, the index is uncertain too, even at long wavelengths. In a magnet one shift for all transitions is crude, and those within an ion's own shell, which colour many such crystals, are missing. With uranium, spin–orbit coupling could lower the edge by anything from almost nothing to about 1.2 eV, and no value from this spectrum is corrected for that. If p, d or f levels of uranium form a band edge, spin–orbit coupling mixes them, which can brighten a weak or forbidden transition, though not one that parity forbids. r²SCAN misplaces the f levels of uranium, so the transitions from or to them are unreliable."]}, "run_times": {"this_property": ["HSE06 single point with band energies, 3 runs (8 atoms, 45 k-points, spin-polarised): from 1.8 min (bands at 1 k-point) to 6.9 min (bands at 8 k-points) on 16 vCPUs, summing to 13 min.", "PBEsol+U single point, with its SCF unconverged (8 atoms, 18 k-points, spin-polarised): 40 s on 4 vCPUs (Intel Xeon).", "PBEsol+U single point, 2 runs (8 atoms, 18 k-points, spin-polarised): 9 to 62 s each on 4 vCPUs (Intel Xeon).", "PBEsol+U search for the lowest filling of the orbitals (8 atoms, 18 k-points, spin-polarised, light settings): 5.0 min on 4 vCPUs (Intel Xeon).", "r²SCAN single point with independent-particle optics, 2 runs (8 atoms, 240 k-points, spin-polarised): 6.5 min (1 k-point for the optics, 30 empty bands) and 9.4 min (51 empty bands, k·p interpolation between the k-points) on 16 vCPUs (Intel Xeon).", "Together these used 8.0 vCPU-hours."]}}